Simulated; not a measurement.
{"formula": "Ca2MoNi3P4", "space_group": "P-4m2", "property": "Bader charges", "method": {"name": "r²SCAN, with Bader's analysis of the density", "program": "our DFT code", "known_error": "In our tests on over 100 crystals, our DFT code's and VASP's mean charges of an element differed by 0.01 e in the median, and by about 0.3 e at most, in perchlorates, where our DFT code's match a calculation with all the electrons."}, "notes": ["Sites are numbered by element in the order of the structure's list, and are given only where an element's atoms differ by 0.05 e or more.", "A Bader charge is not an oxidation state: in a salt it's usually smaller, and in an alloy it also counts how the atoms share the space.", "Our own script averages the atoms' charges, and gives any maximum of the density on a bond between two like atoms of a non-metal or metalloid to those atoms.", "Electrons between the atoms, as in an electride, count as an atom's unless the density has a maximum there."], "values": {"mean_charges_e": {"Ca": 1.39, "Mo": 0.62, "Ni": -0.1, "P": -0.78}, "charges_of_unlike_sites_e": {"P1": -0.54, "P2": -0.53, "P3": -1.02}, "mean_basin_volumes_Å3": {"Ca": 12.2, "Mo": 16.0, "Ni": 12.7, "P": 17.9}}, "structure": {"cell": {"a": 3.99, "c": 9.451}, "sites": [["Ca", "2g", 0, 0.5, 0.2691], ["Mo", "1a", 0, 0, 0], ["Ni", "1b", 0.5, 0.5, 0], ["Ni", "2g", 0, 0.5, 0.6131], ["P", "1c", 0.5, 0.5, 0.5], ["P", "1d", 0, 0, 0.5], ["P", "2g", 0, 0.5, 0.8605]], "relaxed_in": "r²SCAN", "starting_structure": "a calculated one from the Alexandria database"}, "ground_state": {"method": "r²SCAN", "program": "our DFT code", "energy_above_hull_meV_per_atom": 69, "magnetic_order": "none"}, "run_times": {"this_property": ["Our DFT code, r²SCAN single point with Bader charges (10 atoms, 588 k-points): 44 s on 4 vCPUs (AMD EPYC)."]}}